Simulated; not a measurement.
{"formula": "RbCr2RhO8", "space_group": "C2/m", "property": "effective masses", "method": {"name": "r²SCAN without spin–orbit coupling or phonons, as the bare bands' conductivity masses, averaged over each edge's carriers at 300 K", "program": "The DFT code and BoltzTraP2 26.3.1", "known_error": "We have no test on the edges of a gap that may lie between d levels, whose masses depend strongly on the functional."}, "notes": ["A carrier's mass is the harmonic mean over directions.", "The distance to the next band is the least at one k-point, among the states within 0.1 eV of the edge.", "Values are capped at 50 mₑ. A heavier mass is only rough, and the interpolation's noise can make it far too light.", "Coordinates of k are in the reciprocal axes of the conventional cell."], "caution": "Some of these results are doubtful; see the notes after them.", "values": {"electron_mass_mₑ": 1.3, "electron_masses_by_direction_mₑ": {"along a": 0.82, "along b": 0.95, "normal to the ab plane": 37}, "electron_density_of_states_mass_mₑ": 3.2, "effective_density_of_conduction_states_at_300_K_per_cm3": 1.5e+20, "conduction_bottom_at": "near k = (0.47, 0, 0.13)", "distance_to_the_next_conduction_band_eV": 0.42, "hole_mass_mₑ": 2.6, "hole_masses_by_direction_mₑ": {"along b": 0.91, "at 2° from c": 32, "at 2° from the normal to the bc plane": "over 50"}, "hole_density_of_states_mass_mₑ": 10, "effective_density_of_valence_states_at_300_K_per_cm3": 7.9e+20, "valence_top_at": "zone-boundary point k = (0.5, 0.5, −0.5)", "distance_to_the_next_valence_band_eV": 0.33}, "structure": {"cell": {"a": 8.485, "b": 5.496, "c": 8.045, "beta": 96.75}, "sites": [["Rb", "2a", 0, 0, 0], ["Cr", "4i", 0.3805, 0, 0.693], ["Rh", "2c", 0, 0, 0.5], ["O", "4i", 0.2316, 0, 0.5429], ["O", "4i", 0.3235, 0, 0.8754], ["O", "8j", 0.0077, 0.2503, 0.3226]], "relaxed_in": "r²SCAN", "starting_structure": "a calculated one from the Open Quantum Materials Database"}, "ground_state": {"method": "r²SCAN", "program": "dft", "energy_above_hull_meV_per_atom": 0, "magnetic_order": "none"}, "notes_on_the_results": {"notes": ["Holes, whose edge lies at the zone-boundary point k = (0.5, 0.5, −0.5): 0.91 mₑ along b, 32.2 at 2° from c and 170 at 2° from the normal to the bc plane, with a harmonic mean of 2.65. Their density-of-states mass, with all bands and valleys, is 9.97 mₑ. At the edge's own wavevector, the next band lies 0.49 eV lower. Among the states within 0.1 eV of the edge, that vertical distance falls to about 0.33 eV.", "The gap of these bands, 0.95 eV, is well under HSE06's with spin–orbit coupling, 2.13, but HSE06 can overstate the gaps of such compounds, so either may be the nearer.", "The remaining notes are on the crystal's structure and ground state.", "The crystal's relaxation began in space group P-1 with 12 atoms in the primitive cell, and ended within 0.03 Å of the higher symmetry of space group C2/m.", "In our tests on compounds of Rh, Ir, Pd, Pt or Au with oxygen or a halogen, so narrow a gap in r²SCAN was typically 45 to 65% narrower than HSE06's, which may itself be too wide."]}, "run_times": {"this_property": ["r²SCAN single point with band energies, 5 runs (12 atoms, 120 k-points): from 8 s (bands at 146 k-points) to 17 s (bands at 320 k-points) on 16 vCPUs (AMD EPYC), summing to 67 s.", "r²SCAN single point with band energies (12 atoms, 120 k-points, bands at 1 k-point): 12 s on 4 vCPUs (AMD EPYC).", "BoltzTraP2, band interpolation and Boltzmann transport (12 atoms, 5 bands, 665 irreducible k-points): 12 s on 4 vCPUs (Intel Xeon).", "Together these used 19 vCPU-minutes."]}}